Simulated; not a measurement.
{"formula": "Sc2NiAl8", "space_group": "P4/mmm", "property": "electric field gradients and quadrupole couplings", "method": {"name": "r²SCAN", "program": "our DFT code", "known_error": "In our tests on 74 crystals, 83 quadrupole couplings of various elements lay typically 10% from the measured ones, and within 25% four times in five, though small ones can be far off."}, "notes": ["The gradients are for atoms at rest. Vzz is the tensor's principal value of largest size. A coupling is the size of eQVzz/h, for the isotope's tabulated quadrupole moment Q (Stone, IAEA, INDC(NDS)-0833, 2021). A site's number counts its element's sites in the structure's order.", "The gradient at Ni is less sure than the known error says. In our repeats of gradients over 0.3 × 10²¹ V/m² that passed our other checks, our DFT code's and VASP's sizes differed by over a quarter at 17 of 48 sites of Ni and 12 of 44 of Ir, against 4% of all others."], "caution": "Some of these results are doubtful; see the notes after them.", "values": {"sites": {"Sc": {"Vzz_1e21_V_per_m2": -0.04, "asymmetry": 0.0, "isotope": "45Sc", "quadrupole_coupling_size_MHz": 0.229, "highest_NQR_line_MHz": 0.049}, "Ni": {"Vzz_1e21_V_per_m2": 0.63, "asymmetry": 0.0, "isotope": "61Ni", "quadrupole_coupling_size_MHz": 2.47, "highest_NQR_line_MHz": 1.23}, "Al1": {"Vzz_1e21_V_per_m2": 2.03, "asymmetry": 0.28, "Vzz_axis": "at right angles to c", "isotope": "27Al", "quadrupole_coupling_size_MHz": 7.2, "highest_NQR_line_MHz": 2.13}, "Al2": {"Vzz_1e21_V_per_m2": 1.56, "asymmetry": 0.0, "Vzz_axis": "along c", "isotope": "27Al", "quadrupole_coupling_size_MHz": 5.55, "highest_NQR_line_MHz": 1.66}, "Al3": {"Vzz_1e21_V_per_m2": 3.23, "asymmetry": 0.41, "Vzz_axis": "at right angles to c", "isotope": "27Al", "quadrupole_coupling_size_MHz": 11.4, "highest_NQR_line_MHz": 3.33}}}, "structure": {"cell": {"a": 4.111, "c": 10.694}, "sites": [["Sc", "2g", 0, 0, 0.311], ["Ni", "1a", 0, 0, 0], ["Al", "2e", 0, 0.5, 0.5], ["Al", "2h", 0.5, 0.5, 0.3071], ["Al", "4i", 0, 0.5, 0.1233]], "relaxed_in": "r²SCAN", "starting_structure": "a calculated one from the Alexandria database"}, "ground_state": {"method": "r²SCAN", "program": "our DFT code", "energy_above_hull_meV_per_atom": 4, "magnetic_order": "none"}, "notes_on_the_results": {"notes": ["By Löwdin's projections, Al1's p orbital along the axis of Vzz holds 0.64 electrons, and the two across it 0.80 each on average; Al2's p orbital along the axis of Vzz holds 0.69 electrons, and the two across it 0.81 each on average; Al3's p orbital along the axis of Vzz holds 0.61 electrons, and the two across it 0.82 each on average. These counts move charge from anions to cations, so they compare only between sites with like neighbours, and to about 0.03 electron. In our tests such counts followed large changes of a gradient, but not always those of about 10%.", "At Sc and Ni, a coarser mesh of k-points may change the gradient by up to a quarter, or by 0.04 × 10²¹ V/m² where it is small."]}, "run_times": {"this_property": ["Our DFT code, r²SCAN single point with electric field gradients (11 atoms, 968 k-points): 7 s on 16 vCPUs (AMD EPYC).", "Our DFT code, r²SCAN single point with electric field gradients (11 atoms, 486 k-points): 14 s on 4 vCPUs (AMD EPYC).", "Our DFT code, r²SCAN single point (11 atoms, 486 k-points): 20 s on 4 vCPUs (AMD EPYC).", "Together these used 4.1 vCPU-minutes."]}}